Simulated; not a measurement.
{"formula": "LaCo6Ga12", "space_group": "R-3m", "property": "magnetic ground state among collinear orders", "method": {"name": "r²SCAN", "program": "dft", "known_error": "On metals of V to Ni other than oxides and halides in our tests, it told rightly whether a magnet has a net moment or is an antiferromagnet in 82 of 96, made strong magnets' net moments 14% too large on average, and gave moments to 13 of 22 that have no magnetic order. Its competing phases and elements may have used any of our builds. Put on one zero, their energies agreed within 0.13 meV per atom in nine of ten, but about one magnetic run in fifty ended in another state."}, "notes": ["The moments are spins alone, and a site's is that within a sphere whose radius is about 0.4 of its atom's shortest bond.", "r²SCAN puts the magnetic metals Cr, Fe and Co too low in energy beside many of their compounds, so one that has been made can seem unstable, most of all where that element is among its competing phases.", "Plain r²SCAN's moments in the antiferromagnetic metals that we tested were about right where the measured ones are large, but 1 to 2 μB too high where those are about 2 μB or less. Plain r²SCAN also gives moments, small or large, to many metals that have no magnetic order."], "caution": "Some of these results are doubtful; see the notes after them.", "structure": {"cell": {"a": 10.893, "c": 8.351}, "sites": [["La", "3a", 0, 0, 0], ["Co", "18h", 0.1391, 0.8609, 0.5895], ["Ga", "18g", 0.3819, 0, 0.5], ["Ga", "18h", 0.0904, 0.9096, 0.3291]], "relaxed_in": "r²SCAN", "starting_structure": "a calculated one from the Alexandria database"}, "values": {"magnetic_order": "antiferromagnetic", "kind_of_order_is_decided_in_this_method": true, "net_moment_μB_per_formula_unit": 0.0, "site_moments_μB": {"Co": [0.68, -0.68]}, "list_of_orders": [{"order": "the ground state's order (spins opposed in all of the Co–Co pairs at 3.89 Å)", "energy_meV_per_magnetic_atom": -4.9}, {"order": "no moments", "energy_meV_per_magnetic_atom": 0}]}, "ground_state": {"method": "r²SCAN", "program": "dft", "energy_above_hull_meV_per_atom": 100}, "notes_on_the_results": {"notes": ["By their coarse meshes of k-points, the list's energies can be several meV off.", "Spins are parallel out to 3.02 Å, and opposed in all of the Co–Co pairs at 3.88 Å and in none at 4.20 Å. The spins form (001) layers 1.3 to 1.5 Å apart, two up and two down. DFT often gives a metal weak moments that the real one lacks, so this one's may not be real.", "This is the lowest state found from 12 collinear starts. The list's distances and energies, per Co, are from rougher runs with fewer k-points, on the structure relaxed from parallel spins. With the two compared states relaxed and with the full k-points, this state lies 6.6 meV per Co below the state without moments."]}}